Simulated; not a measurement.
{"formula": "TiAgB", "space_group": "R-3m", "property": "orbital make-up of the electronic states", "method": {"name": "r²SCAN, with Löwdin's projections of the states", "program": "our DFT code", "known_error": "In our tests on 61 crystals, our DFT code and VASP agreed within 0.05 eV on a centre and 1 point on a share nine times in ten, but another choice of orbitals often changes a share by 10 to 60% of itself, and typically moves a centre by 0.1 eV, or by 0.3 for an early metal's d and 0.7 for a metal's p."}, "notes": ["Our DFT code projects the states on free atoms' orbitals, made orthogonal by Löwdin's method, and our own script averages over energy, so counts and shares are approximate.", "A shell's centre is the mean energy of the middle 80% of its filled states, over all its element's atoms, and its marks are the means around their 10% and 90% points. Its count includes its share of the bonds, so a formally empty shell has one too.", "Energies are from the Fermi level, and states are counted down to −12 eV, or −17 for Ti 3d and B 2p. A shell may have gaps between its marks, so its centre is a mean and needn't be a level. Weight in a distant band can pull a mark far out, and the centre too.", "Densities of states are of both spins, and are converged to about 5%, except beside narrow peaks and in dips. Those at the Fermi level are averaged over about 0.1 eV, so beside a steep edge they take in its tail.", "The rest of the states lies in shells that aren't named, such as most elements' outer s, or in no orbital, as between the atoms. Most metals' empty p shells aren't projected on, so their neighbours' counts and shares take in part of that weight."], "values": {"filled_shells": {"Ti 3d": {"electrons_per_atom": 2.9, "centre_eV": -2.08, "lower_mark_eV": -6.3, "upper_mark_eV": -0.3}, "Ag 4d": {"electrons_per_atom": 9.8, "centre_eV": -4.82, "lower_mark_eV": -5.9, "upper_mark_eV": -3.7}, "B 2p": {"electrons_per_atom": 2.6, "centre_eV": -5.04, "lower_mark_eV": -9.8, "upper_mark_eV": -2.1}}, "states_at_the_fermi_level_per_eV_per_atom": 0.45, "mean_states_per_eV_per_atom_in_ranges_from_the_fermi_level": {"−1.5 to 0 eV": 0.49, "−0.3 to 0 eV": 0.55, "0 to 0.3 eV": 0.44, "0 to 1.5 eV": 0.55}, "shares_at_the_fermi_level_percent": {"Ti 3d": 70, "Ag 4d": 4, "B 2p": 4, "the rest": 22}, "states_at_the_fermi_level_per_eV_per_atom_of_its_element": {"Ti 3d": 0.94, "Ag 4d": 0.057, "B 2p": 0.052}}, "structure": {"cell": {"a": 3.005, "c": 30.271}, "sites": [["Ti", "6c", 0, 0, 0.0513], ["Ag", "6c", 0, 0, 0.2059], ["B", "6c", 0, 0, 0.3337]], "relaxed_in": "r²SCAN", "starting_structure": "a calculated one from the Alexandria database"}, "ground_state": {"method": "r²SCAN", "program": "our DFT code", "energy_above_hull_meV_per_atom": 82, "magnetic_order": "none"}, "notes_on_the_results": {"notes": ["Within 1.5 eV of the Fermi level the density of states, per eV and atom and averaged over about 0.1 eV, is highest (0.73) at +1.45 eV. Within 1.5 eV of the Fermi level it is lowest (0.38) at the lower end of that range."]}, "run_times": {"this_property": ["Our DFT code, r²SCAN single point with density of states (6 atoms, 14×14×14 k-mesh, 25×25×25 k-mesh for the density of states): 35 s on 16 vCPUs (Intel Xeon)."]}}